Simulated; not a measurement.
{"formula": "ZrTi4", "space_group": "I4/m", "property": "electric field gradients and quadrupole couplings", "method": {"name": "r²SCAN", "program": "dft", "known_error": "In our tests on 74 crystals, 83 quadrupole couplings of various elements lay typically 10% from the measured ones, and within 25% four times in five, though small ones can be far off."}, "notes": ["The gradients are for atoms at rest. Vzz is the tensor's principal value of largest size. A coupling is the size of eQVzz/h, for the isotope's tabulated quadrupole moment Q (Stone, IAEA, INDC(NDS)-0833, 2021)."], "caution": "Some of these results are doubtful; see the notes after them.", "values": {"sites": {"Zr": {"Vzz_1e21_V_per_m2": -0.62, "asymmetry": 0.0, "isotope": "91Zr", "quadrupole_coupling_size_MHz": 2.62, "highest_NQR_line_MHz": 0.786}, "Ti": {"Vzz_1e21_V_per_m2": 1.11, "asymmetry": 0.77, "Vzz_axis": "at right angles to c", "isotope": "49Ti", "quadrupole_coupling_size_MHz": 6.61, "highest_NQR_line_MHz": 1.33}}}, "structure": {"cell": {"a": 6.634, "c": 4.201}, "sites": [["Zr", "2a", 0, 0, 0], ["Ti", "8h", 0.192, 0.4071, 0]], "relaxed_in": "r²SCAN", "starting_structure": "a calculated one from the Alexandria database"}, "ground_state": {"method": "r²SCAN", "program": "dft", "energy_above_hull_meV_per_atom": 100, "magnetic_order": "none"}, "notes_on_the_results": {"notes": ["At Zr, a coarser mesh of k-points may change the gradient by up to a quarter, or by 0.04 × 10²¹ V/m² where it is small."]}, "run_times": {"this_property": ["r²SCAN single point with electric field gradients (5 atoms, 4,860 k-points): 14 s on 16 vCPUs (AMD EPYC).", "r²SCAN single point with electric field gradients (5 atoms, 2,048 k-points): 19 s on 4 vCPUs (AMD EPYC).", "Together these used 5.0 vCPU-minutes."]}}